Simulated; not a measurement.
{"film": "amorphous TiO₂", "gas": "Ar", "method": "Plane-wave PAW DFT in VASP 6.6.1, at Γ, in fixed periodic cells with one neutral molecule or atom of the gas. The learned potential PET-MAD-S 1.6, with D3, proposed the sites and paths, and chose the optimiser's steps. Any structure here was then relaxed on r²SCAN+rVV10's own forces, with a cutoff of 400 eV and VASP's standard PAW datasets for most non-metals. Those settings also gave the vibrations, and leave multiple bonds such as N₂'s about 1% too long. Energies are single points at those structures, with more accurate datasets and a cutoff of 600 eV, in r²SCAN+rVV10, rev-vdW-DF2, PBE0-D3(BJ) and r²SCAN. The last lacks long-range dispersion, and any of them may prefer another site or path than the first's. Spin is assumed to be absent. Energies have no zero-point or thermal term, unless they say so.", "cells": "The film is modelled by 6 periodic cells, with no surface, which were chosen from 8 for a low energy and a wide gap. First the learned potential PET-MAD-S 1.6 quenched them from the melt at a median of about 50 K/ps, with springs to keep hot anions from pairing. r²SCAN, in an earlier build of our DFT code, then aged each by keeping whichever of over 100 local disturbances lowered it, and r²SCAN+rVV10 relaxed it to zero stress. This case tried 5 of them, with their atoms relaxed again in VASP.", "check_against_measurements": "This case has no verdict of its own. r²SCAN+rVV10's medians, with zero-point energy, were compared with measurements by marks that were set beforehand. Plain, melt-quenched amorphous SiO₂ passes, against silica glass. For He, Ne, H₂, O₂, Ar and N₂ the barriers to diffusion are off by 0.11 eV (14%) on average, and the permeabilities, at 200 to 1,000 °C, by a factor of 5. With Kr too, the permeabilities' activation energies are off by 0.16 eV (19%). Ar's barriers are too high, and O₂'s and N₂'s too low. SiO₂ of ordinary density that was built by bond switching is too open: its permeabilities are about 30 times too high, and their activation energies just miss their mark of 25%. A looser set of four barriers to diffusion, whose real films may differ from these cells, is off by 44%, and misses its mark of 35%. He's in amorphous ZrSiO₄ is within 1%, and water's is too low by under 10% in SiO₂ and by about a quarter in porous SiCOH, but H₂'s in hydrogenated carbon is six times too high. Against membranes that probably have pores or defects, with no mark, the activation energies of He and H₂ in SiC:H are six to eight times too high, and in the most methylated SiCOH, He's is about 20% too high and CO₂'s a third of the measured one. So a deposited film may pass a gas far more easily than these cells do.", "known_errors": "These are of the barrier to permeation in r²SCAN+rVV10, with percentages of the values' mean size. A case's cells scatter by 0.42 eV (37%) on average, as a standard deviation, so a median of five is itself rough. In cells of 22 films, nearly all of light elements, eight k-points or single points in a second code (our DFT code) each moved it by under 0.01 eV (under 1%) on average. Relaxing at the final settings moved it by 0.02 eV (1%), mostly through one cell that fell by a fifth. In the learned potential, eight copies of the cell with one molecule lowered it by 0.04 eV (3%) on average, and by up to 0.12 eV, in the 20 that converged. A harder search from another seed gave the same value, to 0.03 eV, in 24 of 28 cells, a lower one in two, a higher one in one, and no path in one. ", "film_alone": {"atoms_in_a_cell": {"O": 72, "Ti": 36}, "density_g_per_cm3": 3.84, "median_gap_at_Γ_eV": {"r²SCAN+rVV10": 3.0, "rev-vdW-DF2": 2.62, "PBE0-D3(BJ)": 4.96, "r²SCAN": 2.99}}, "definitions": "A cell's path is the lowest that was found on which the gas can go on without end, in any one direction, through the periodic film. A window is a narrow place between two voids, and a top is a maximum of the energy along a path. The barrier to permeation is the highest top's energy minus the free gas's, and is negative where the whole path lies below that. The barrier to diffusion is that top's energy minus the cell's lowest site's, for a gas that has come to equilibrium among the sites. The gas has to stay whole, with no new covalent bond, though it may bind to a metal's ion, and H₂O, NH₃, HF and H₂ to any cation. Nothing here includes pinholes, cracks, grain boundaries, pores wider than a cell or transport after a reaction, any of which can carry far more in a real film. The potential searched the windows, dropping any hop in which the gas reacts, and it alone shows that a path joins up. DFT converged those of its tops that could be the highest, and their rivals, and then relaxed to both sides of the highest. A ring is a loop of the film's bonds at that top. The gas is followed in straight lines from the top to the minima on both sides, and may cross the smallest ring well before or after the top, which counts only if that ring is still whole. A larger ring is also named if one was found around the gas at the top. A top's lowest vibration is taken for the one along the path, and is left out. The gas's vibrations are harmonic, with the film held. One whose force constant is negative or under 0.05 eV/Å² is listed as soft, and is raised to that wherever it's used. The film's strain energy is that of its atoms as they stand, with the gas taken away, minus the relaxed film's. Two of the film's atoms count as bonded up to 0.33 Å beyond their covalent radii's sum, but not a metal to a metal, Si or Ge, nor two cations that only share an edge. A bond is listed as broken or made only if their distance also changes by more than 0.5 Å.", "cells_with_a_value": 5, "doubts": ["Some of these results are doubtful; see the notes after them."], "median_barrier_to_permeation_eV": {"r²SCAN+rVV10": 4.0, "rev-vdW-DF2": 4.09, "PBE0-D3(BJ)": 4.08, "r²SCAN": 4.34}, "methods_with_dispersion_agree_on_that": {"on_the_sign": true, "spread_eV": 0.09, "as_a_percent_of_r²SCAN+rVV10's": 2}, "median_barrier_to_diffusion_eV": {"r²SCAN+rVV10": 3.24, "rev-vdW-DF2": 3.09, "PBE0-D3(BJ)": 3.35, "r²SCAN": 3.25}, "r²SCAN+rVV10's_medians_with_the_gas's_zero-point_energy_eV": {"permeation": 4.03, "diffusion": 3.25}, "rough_permeability": {"about": "By transition-state theory at each cell's highest top alone: (kT/h) × (q_top/q_gas) × exp(−E/kT) × L²/(3V) ÷ RT. E is the barrier to permeation with no zero-point energy, L the path's repeat and V the cell's volume. q_top is the partition function of the gas's vibrations there, less the lowest, and q_gas the free ideal gas's in a unit volume, both from the bottoms of their wells. Every method takes r²SCAN+rVV10's vibrations. For a dilute gas, the flux through a film is this times the difference in pressure, divided by the thickness. It leaves out other paths and tops, tunnelling, the film's own motion and any change in the film on heating. It's therefore uncertain by a power of ten at best, and by many where the barrier is high, the film is cold or the cells differ.", "median_log10_of_mol_per_m_s_Pa": {"25 °C": {"r²SCAN+rVV10": -82.2, "rev-vdW-DF2": -83.6, "PBE0-D3(BJ)": -83.4, "r²SCAN": -87.9}, "200 °C": {"r²SCAN+rVV10": -57.0, "rev-vdW-DF2": -57.9, "PBE0-D3(BJ)": -57.8, "r²SCAN": -60.6}, "400 °C": {"r²SCAN+rVV10": -44.3, "rev-vdW-DF2": -44.9, "PBE0-D3(BJ)": -44.8, "r²SCAN": -46.8}}, "r²SCAN+rVV10's_in_each_cell": {"25 °C": [-87.6, -76.0, -82.2, -87.9, -80.1], "200 °C": [-60.4, -53.3, -57.0, -60.7, -55.7], "400 °C": [-46.6, -41.7, -44.3, -47.0, -43.3]}}, "by_cell": {"cell 1": {"search": "The potential tried 70 windows and relaxed 117 hops among 71 sites, in 58,311 force calls. The path repeats after 15.4 Å. DFT was run at 7 of its 17 tops, and at 5 of rival paths. It found a dip beside the highest, and so searched on beyond that.", "highest_top": {"energy_above_the_free_gas_eV": {"r²SCAN+rVV10": 4.33, "rev-vdW-DF2": 4.4, "PBE0-D3(BJ)": 4.26, "r²SCAN": 4.64}, "r²SCAN+rVV10": {"it_is": "a converged saddle", "zero-point_energy_above_the_free_gas's_eV": 0.03, "gas's_wavenumbers_per_cm": [200, 290], "nearest_contacts_Å": "Ar···Ti 2.50, Ar···O 2.52, Ar···O 2.60, Ar···Ti 2.60, Ar···O 2.63, Ar···O 2.75", "gas's_Bader_charge": 0.01, "from_its_centre_to_the_untouched_film's_nearest_atom_Å": 1.16, "film's_largest_move_Å": "O 1.78", "film's_strain_energy_eV": 3.43, "film's_bonds_changed": {"broken": {"Ti–O": 6}, "made": {"Ti–O": 6}}, "film's_atoms_within_4_Å_of_that_centre": "Ti 1.76 -0.99 1.48; O -0.67 -2.41 -0.34; O 0.65 0.10 2.51; Ti -1.21 2.26 0.46; O -2.01 0.36 -1.65; O -0.42 2.31 -1.44; Ti -0.34 0.84 -2.62; O 1.55 0.59 -2.23; O -2.63 0.53 0.90; O 2.95 0.01 0.10; O -0.25 -1.22 -2.84; O 1.99 -2.44 0.17; O 0.59 -2.30 2.12; O -1.25 2.28 2.35; Ti 3.18 0.33 -1.74; Ti 0.56 -3.54 0.70; Ti -3.44 0.91 -0.84; Ti -0.72 -2.99 -2.01; O -1.86 -1.46 2.91; O -0.17 3.73 0.58; O 1.59 2.52 2.39; O -2.80 2.69 -0.18; O 2.79 -1.74 -2.17; Ti -3.07 -0.24 2.48; Ti 0.15 1.73 3.60"}}, "barrier_to_diffusion_eV": {"r²SCAN+rVV10": 3.48, "rev-vdW-DF2": 3.36, "PBE0-D3(BJ)": 3.38, "r²SCAN": 3.47}, "the_step_across_that_top_in_r²SCAN+rVV10": {"gas's_move_Å": 0.5, "film's_largest_move_Å": 0.8, "top_above_the_minima_on_its_two_sides,_at_the_relaxations'_settings_eV": [0.11, 0.04]}}, "cell 2": {"search": "The potential tried 73 windows and relaxed 60 hops among 45 sites, in 31,382 force calls. The path repeats after 11.0 Å. DFT was run at 1 of its 4 tops, and at 1 of rival paths.", "highest_top": {"energy_above_the_free_gas_eV": {"r²SCAN+rVV10": 3.62, "rev-vdW-DF2": 3.67, "PBE0-D3(BJ)": 3.77, "r²SCAN": 3.95}, "r²SCAN+rVV10": {"it_is": "a converged saddle", "zero-point_energy_above_the_free_gas's_eV": 0.04, "gas's_wavenumbers_per_cm": [240, 320], "nearest_contacts_Å": "Ar···O 2.44, Ar···O 2.46, Ar···O 2.49, Ar···Ti 2.56, Ar···O 2.58, Ar···Ti 2.60", "gas's_Bader_charge": 0.01, "from_its_centre_to_the_untouched_film's_nearest_atom_Å": 1.62, "film's_largest_move_Å": "O 0.88", "film's_strain_energy_eV": 1.8, "film's_bonds_changed": {"broken": {"Ti–O": 2}, "made": {"Ti–O": 2}}, "film's_atoms_within_4_Å_of_that_centre": "O 2.19 -0.44 -0.97; O -2.32 -0.71 0.45; O 0.59 -0.21 2.41; Ti -1.27 -1.04 1.97; O 0.24 1.83 -1.80; Ti -2.34 0.07 -1.13; Ti 1.98 1.43 -1.30; O 2.17 1.49 0.91; O -1.04 -0.25 -2.58; O -2.43 1.87 -0.76; O -0.64 -2.66 1.79; Ti 2.71 0.05 1.94; O 2.71 -1.77 1.35; O 1.99 0.76 -3.10; Ti 0.17 0.92 -3.69; Ti 3.44 -1.60 -0.59; O -1.90 2.72 1.95; O -2.85 -1.81 -1.96"}}, "barrier_to_diffusion_eV": {"r²SCAN+rVV10": 3.24, "rev-vdW-DF2": 3.15, "PBE0-D3(BJ)": 3.35, "r²SCAN": 3.25}, "the_step_across_that_top_in_r²SCAN+rVV10": {"gas's_move_Å": 5.0, "film's_largest_move_Å": 0.4, "smallest_ring_found_that_the_gas_passes_through": "Ti₅O₅", "top_above_the_minima_on_its_two_sides,_at_the_relaxations'_settings_eV": [3.1, 1.71]}}, "cell 3": {"search": "The potential tried 71 windows and relaxed 169 hops among 63 sites, in 74,685 force calls. The path repeats after 11.0 Å. DFT was run at 4 of its 18 tops, and at 10 of rival paths. It found a dip beside the highest, and so searched on beyond that.", "highest_top": {"energy_above_the_free_gas_eV": {"r²SCAN+rVV10": 4.0, "rev-vdW-DF2": 4.09, "PBE0-D3(BJ)": 4.08, "r²SCAN": 4.34}, "r²SCAN+rVV10": {"it_is": "the highest of a few structures that were relaxed across the path, as no saddle converged near the proposed one", "zero-point_energy_above_the_free_gas's_eV": 0.03, "gas's_wavenumbers_per_cm": [170, 260], "nearest_contacts_Å": "Ar···O 2.49, Ar···Ti 2.54, Ar···O 2.71, Ar···O 2.80, Ar···O 2.84, Ar···O 2.89", "gas's_Bader_charge": 0.0, "from_its_centre_to_the_untouched_film's_nearest_atom_Å": 1.37, "film's_largest_move_Å": "O 1.88", "film's_strain_energy_eV": 3.41, "part_of_that_which_stays_once_the_film_is_relaxed_without_the_gas_eV": 1.05, "film's_bonds_changed": {"broken": {"Ti–O": 3}, "made": {"Ti–O": 7}}, "film's_atoms_within_4_Å_of_that_centre": "O -0.60 -1.74 -1.69; Ti -0.85 2.22 0.90; O 2.45 0.26 1.12; O -0.50 -0.09 2.76; O -2.31 1.14 1.21; O 1.04 2.46 1.10; O 0.76 2.44 -1.34; O -1.46 -2.18 1.42; Ti 2.30 1.94 -0.20; Ti -1.67 -2.50 -0.54; Ti 2.44 -1.63 1.05; O -0.58 0.49 -3.03; O 2.62 0.97 -1.77; O -3.04 -1.30 -0.65; Ti -2.33 -0.47 2.49; O 2.93 -1.69 -0.71; Ti 1.05 1.41 -2.98; O 1.45 -1.90 2.67; O 1.63 -0.65 -3.20; O -1.54 3.39 -0.27; Ti -0.10 -1.45 -3.45; O -2.96 1.21 -2.00; O -0.62 2.83 2.65"}}, "barrier_to_diffusion_eV": {"r²SCAN+rVV10": 2.83, "rev-vdW-DF2": 2.8, "PBE0-D3(BJ)": 2.8, "r²SCAN": 2.82}}, "cell 4": {"search": "The potential tried 70 windows and relaxed 122 hops among 60 sites, in 58,710 force calls. The path repeats after 10.8 Å. DFT was run at 3 of its 11 tops, and at 4 of rival paths.", "highest_top": {"energy_above_the_free_gas_eV": {"r²SCAN+rVV10": 4.32, "rev-vdW-DF2": 4.3, "PBE0-D3(BJ)": 4.46, "r²SCAN": 4.65}, "r²SCAN+rVV10": {"it_is": "a converged saddle", "zero-point_energy_above_the_free_gas's_eV": 0.04, "gas's_wavenumbers_per_cm": [280, 320], "nearest_contacts_Å": "Ar···O 2.40, Ar···O 2.47, Ar···O 2.51, Ar···O 2.54, Ar···O 2.68, Ar···O 2.70", "gas's_Bader_charge": -0.05, "from_its_centre_to_the_untouched_film's_nearest_atom_Å": 1.46, "film's_largest_move_Å": "O 1.15", "film's_strain_energy_eV": 1.81, "film's_bonds_changed": {"broken": {"Ti–O": 1}, "made": {"Ti–O": 2}}, "film's_atoms_within_4_Å_of_that_centre": "O -1.86 1.47 -0.37; O 1.19 -1.16 -1.83; O -1.54 -0.64 1.88; O 1.82 -0.87 1.54; O 0.11 1.07 -2.45; O 2.57 0.76 -0.33; Ti -2.67 0.29 0.78; O 0.27 -2.75 0.46; Ti 2.16 1.01 1.52; Ti -0.59 -0.87 -2.72; Ti -0.20 -1.98 2.18; Ti 1.94 1.06 -2.04; Ti 2.57 -1.64 0.00; O 0.64 1.56 2.59; Ti -1.44 2.13 -2.00; O -3.20 -1.10 -0.44; O -1.51 -2.40 -2.14; O -2.13 0.22 -3.00; O -0.40 3.57 -1.61; O 2.15 3.06 1.34"}}, "barrier_to_diffusion_eV": {"r²SCAN+rVV10": 3.28, "rev-vdW-DF2": 3.09, "PBE0-D3(BJ)": 3.42, "r²SCAN": 3.3}, "the_step_across_that_top_in_r²SCAN+rVV10": {"gas's_move_Å": 3.8, "film's_largest_move_Å": 2.0, "smallest_ring_found_that_the_gas_passes_through": "Ti₅O₅", "top_above_the_minima_on_its_two_sides,_at_the_relaxations'_settings_eV": [2.62, 1.8]}}, "cell 5": {"search": "The potential tried 72 windows and relaxed 66 hops among 46 sites, in 32,312 force calls. The path repeats after 15.1 Å. DFT was run at 4 of its 13 tops, and at 2 of rival paths.", "highest_top": {"energy_above_the_free_gas_eV": {"r²SCAN+rVV10": 3.88, "rev-vdW-DF2": 3.94, "PBE0-D3(BJ)": 3.93, "r²SCAN": 4.2}, "r²SCAN+rVV10": {"it_is": "a converged saddle", "zero-point_energy_above_the_free_gas's_eV": 0.03, "gas's_wavenumbers_per_cm": [220, 320], "nearest_contacts_Å": "Ar···O 2.40, Ar···O 2.55, Ar···O 2.55, Ar···O 2.60, Ar···O 2.60, Ar···Ti 2.70", "gas's_Bader_charge": -0.03, "from_its_centre_to_the_untouched_film's_nearest_atom_Å": 1.36, "film's_largest_move_Å": "O 1.34", "film's_strain_energy_eV": 1.86, "film's_bonds_changed": "none", "film's_atoms_within_4_Å_of_that_centre": "O 0.55 1.22 -2.00; O -0.48 0.91 2.33; O 1.63 -0.99 1.69; O -2.18 -0.23 -1.40; O -0.94 -2.22 0.98; Ti 1.38 0.93 2.13; Ti 1.12 -2.39 0.81; Ti -2.37 -1.56 -0.06; O 0.65 2.87 0.13; Ti 1.96 2.06 -1.01; Ti -1.41 1.12 -2.43; O 2.69 1.48 0.72; O 0.47 -3.04 -0.99; O -2.96 -0.36 1.45; O -1.86 2.56 -1.25; Ti 1.49 0.03 -3.11; O 2.96 0.59 -1.93; Ti -1.97 0.41 3.04; O 2.71 -2.44 -0.28; O -0.44 -0.05 -3.74; Ti -0.83 3.74 -0.18; O 1.41 -1.82 -3.21"}}, "barrier_to_diffusion_eV": {"r²SCAN+rVV10": 2.75, "rev-vdW-DF2": 2.67, "PBE0-D3(BJ)": 2.77, "r²SCAN": 2.73}, "the_step_across_that_top_in_r²SCAN+rVV10": {"gas's_move_Å": 2.7, "film's_largest_move_Å": 1.3, "smallest_ring_found_that_the_gas_passes_through": "Ti₅O₅", "top_above_the_minima_on_its_two_sides,_at_the_relaxations'_settings_eV": [1.16, 0.45]}}}, "notes_on_the_results": {"doubts": ["Across cell 1's highest top the gas's centre moves only 0.5 Å, so there it only turns or shifts, and a lower path may avoid that.", "In r²SCAN+rVV10 the gas stops in a dip beside cell 1's highest top, and the top beyond that dip wasn't found, so the value is only a lower bound for that path.", "The search in cell 1 stopped at its limit, so a lower path is more likely to have been missed there.", "The relaxations from the two sides of cell 3's highest top ended in about the same place, so DFT hasn't shown what it joins.", "In r²SCAN+rVV10 the gas stops in a dip beside cell 3's highest top, and the top beyond that dip wasn't found, so the value is only a lower bound for that path.", "The search in cell 3 stopped at its limit, so a lower path is more likely to have been missed there.", "The search in cell 4 stopped at its limit, so a lower path is more likely to have been missed there."]}, "run_times": ["r²SCAN+rVV10 relaxation and vibrations of the free gas, in VASP (1 atoms): 98 s on 16 vCPUs (Intel Xeon).", "single points in r²SCAN+rVV10, then rev-vdW-DF2, then r²SCAN, then PBE0-D3(BJ), in VASP, 16 runs (1 to 109 atoms): 177 to 8,288 s each on 16 vCPUs (AMD EPYC, Intel Xeon).", "r²SCAN+rVV10 relaxation of the film alone, in VASP, 12 runs (108 atoms): 381 to 2,773 s each on 16 vCPUs (AMD EPYC, Intel Xeon).", "the search for sites and paths with the learned potential PET-MAD-S 1.6, 5 runs (109 atoms): 2,952 to 11,993 s each on 16 vCPUs (AMD EPYC, Intel Xeon).", "r²SCAN+rVV10 relaxation of the gas at a site, in VASP, 11 runs (109 atoms): 318 to 1,266 s each on 16 vCPUs (AMD EPYC, Intel Xeon).", "r²SCAN+rVV10 search for the saddle at a top, in VASP, 43 runs (109 atoms): 583 to 6,653 s each on 16 vCPUs (AMD EPYC, Intel Xeon).", "r²SCAN+rVV10 relaxations from both sides of the highest top, in VASP, 5 runs (109 atoms): 1,536 to 8,980 s each on 16 vCPUs (AMD EPYC, Intel Xeon).", "single points in r²SCAN+rVV10, in VASP, 10 runs (108 atoms): 440 to 734 s each on 16 vCPUs (AMD EPYC, Intel Xeon).", "r²SCAN+rVV10 vibrations of the gas in the held film, in VASP, 10 runs (109 atoms): 593 to 1,725 s each on 16 vCPUs (AMD EPYC, Intel Xeon)."]}